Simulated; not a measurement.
{"formula": "K2Ti6O13", "space_group": "C2/m", "property": "relaxed structure and ground state", "method": {"name": "vdW-DF3-opt2", "program": "VASP 6.6.1", "in_general": "The crystal is relaxed with density functional theory in VASP, a plane-wave PAW code, using vdW-DF3-opt2, a nonlocal van der Waals functional, with spin. DFT starts from a learned potential's guess (PET-MAD or PET-OMat) where that lies near the starting structure, and from the starting structure too where the guess goes far. A few collinear magnetic orders are tried wherever a moment survives, and the relaxation keeps the starting symmetry unless such an order lowers it. All this is at 0 K, for perfectly ordered crystals, without zero-point energy, spin–orbit coupling or a Hubbard U. VASP gives the energies, forces and stresses, and our own optimiser moves the atoms and the cell, with the stress corrected for the finite cutoff."}, "values": {"volume_Å3_per_atom": 12.68, "density_g_per_cm3": 3.58, "formation_energy_eV_per_atom": -3.142, "band_gap_eV": 2.87, "least_direct_gap_eV": 2.96, "magnetic_order": "none"}, "structure": {"cell": {"a": 15.58, "b": 3.791, "c": 9.145, "beta": 99.65}, "sites": [["K", "4i", 0.4543, 0, 0.244], ["Ti", "4i", 0.1147, 0, 0.0971], ["Ti", "4i", 0.1703, 0, 0.4378], ["Ti", "4i", 0.232, 0, 0.7751], ["O", "2a", 0, 0, 0], ["O", "4i", 0.0768, 0, 0.2916], ["O", "4i", 0.1336, 0, 0.6166], ["O", "4i", 0.1674, 0, 0.9166], ["O", "4i", 0.2392, 0, 0.2418], ["O", "4i", 0.2968, 0, 0.5715], ["O", "4i", 0.3585, 0, 0.8862]], "relaxed_in": "vdW-DF3-opt2", "starting_structure": "a measured one from the Crystallography Open Database", "before_relaxation": {"space_group": "C2/m", "cell": {"a": 15.582, "b": 3.82, "c": 9.112, "beta": 99.76}, "sites": [["K", "4i", 0.454, 0, 0.2474], ["Ti", "4i", 0.1142, 0, 0.098], ["Ti", "4i", 0.1716, 0, 0.4386], ["Ti", "4i", 0.2325, 0, 0.7762], ["O", "2a", 0, 0, 0], ["O", "4i", 0.0764, 0, 0.291], ["O", "4i", 0.133, 0, 0.616], ["O", "4i", 0.1677, 0, 0.917], ["O", "4i", 0.237, 0, 0.237], ["O", "4i", 0.2964, 0, 0.572], ["O", "4i", 0.3591, 0, 0.891]]}}, "measured": ["Measured at an unlisted temperature: a = 15.582 Å, b = 3.820 Å, c = 9.112 Å and β = 99.76° (Cid-Dresdner and Buerger, Zeitschrift für Kristallographie 117, 411, 1962; COD 9008090). The relaxed volume is 0.4% smaller. In the measured cell, the relaxed fractional coordinates put every atom within 0.06 Å of its measured place."], "notes_on_the_results": {"notes": ["Relaxed K₂Ti₆O₁₃: space group C2/m, 21 atoms in the primitive cell, 12.68 Å³ per atom, 3.58 g/cm³", "Neighbours: K has 8 O at 2.67 to 3.10 Å [3 more O at 3.33 to 3.36 Å]. Ti1, Ti2 and Ti3 have 6 O at 1.77 to 2.26 Å [TiO₆ octahedron, uneven bonds, angles 78 to 109°]. O1 has 2 Ti at 1.86 Å (180° apart) and 4 K at 3.10 Å. O2 and O3 have 2 Ti at 1.80 to 1.97 Å (110° apart) and 2 K at 2.67 to 2.77 Å. O4 has 2 Ti at 1.77 and 1.96 Å (170° apart) and 2 K at 2.90 Å. O5 and O6 have 4 Ti at 1.96 to 2.26 Å. O7 has 3 Ti (2 at 1.94 and 1 at 2.06 Å). The shortest Ti–Ti distance is 3.07 Å, K–Ti 3.45 Å and K–K 3.79 Å.", "Formation energy: −3.142 eV per atom, from bcc K (space group Im-3m), ω-Ti (space group P6/mmm; vdW-DF3-opt2 puts this form 12 meV per atom lower than hcp Ti) and O₂ molecules.", "Magnetism: no moments survive from a start with parallel spins.", "Band gap (vdW-DF3-opt2): 2.87 eV, indirect, from the zone-boundary point k = (0.5, 0.5, −0.5) to Γ. The least direct gap is 2.96 eV, at a point near k = (0.92, 0.36, 0). Here k is in the reciprocal axes of the conventional cell."]}, "run_times": {"this_calculation": ["VASP, vdW-DF3-opt2 single point, 2 runs (21 atoms): 92 s (25 k-points, spin-polarised, light settings) and 2.1 min (80 k-points) on 32 vCPUs (Intel Xeon).", "The learned potential PET-OMat, finite-difference Hessian to precondition DFT's relaxation (21 atoms): 9 s on 4 vCPUs (Intel Xeon).", "VASP, vdW-DF3-opt2 relaxation (21 atoms, 25 k-points, 3 steps): 3.0 min on 32 vCPUs (Intel Xeon).", "VASP, vdW-DF3-opt2 single point with band energies (21 atoms, 36 k-points, bands at 133 k-points): 5.5 min on 32 vCPUs (Intel Xeon).", "Together these used 6.5 vCPU-hours."]}}